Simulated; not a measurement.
{"material": "Pca2₁ ZrO₂(110) on Fm-3m Au(110)", "what": "A dielectric film's permittivity, and the inverse capacitance of its ideal interface, calculated in r²SCAN+rVV10", "check_against_measurements": "The interface capacitance from this method failed its check against measurements, so it is only an ideal, abrupt interface's and shouldn't be taken for a real device's. On six measured capacitors it did worse than guessing, being about 60 m²/F too low for two of amorphous Al₂O₃, for which sapphire stood in, and from 7 too low to 9 too high for the others. The permittivities were far better than guessing, but also missed the bars that were set beforehand: the static one through a few crystals with soft modes, and the electronic one narrowly.", "cell": {"method": "Both lattices are from r²SCAN+rVV10 in VASP, and the electrode is strained to fit the film. This is the pair's smallest fit, whose faces needn't be those that would grow. The learned potential PET-MAD, with D3's dispersion, relaxed 32 placings and chose the endings and how the two lie. r²SCAN+rVV10 in our DFT code then relaxed the stack to 0.01 eV/Å, within any symmetry that it nearly had, and with the electrode's last 3 Å held where that potential left it. The DFT runs have no spin. It wasn't searched for unstable modes, and nothing tests whether the two would react.", "film": {"bulk_lattice_lengths_A": [5.272, 5.064, 5.085], "atoms": 72, "thickness_between_outer_atoms_A": 20.4, "plane_at_the_interface_before_relaxing": "2 Zr and 3 O"}, "electrode": {"bulk_lattice_lengths_A": [4.112, 4.112, 4.112], "atoms": 21, "thickness_between_outer_atoms_A": 8.3, "plane_at_the_interface_before_relaxing": "3 Au", "strain_in_the_plane": "+2.6% and +1.0%"}, "shortest_distance_across": "2.19 Å, from the electrode's Au to the film's O"}, "definitions": "The permittivity is along the film's normal. For a film of thickness t, 1/C per area is t/(ε ε₀) plus this one interface's inverse capacitance, and a capacitor's other interface adds its own. t counts from where the film would begin if all its atoms had the density of its middle, and each Å by which that plane is moved into the film adds 11.29/ε m²/F. A negative value only means that the film acts thinner than t. The added oxide thickness is the same quantity in Å of SiO₂. The electrode's imperfect screening is included. A small part of that, the Fermi level's rise within its bands, was worked out from its levels outside the program. Here t counts from 1.43 Å above the electrode's highest atom. Our DFT code's own output counts t from the input's dielectric_boundary, midway between the two sides, and lacks that small part, so it prints another value.", "with_relaxed_ions": {"method": "r²SCAN+rVV10, on 5×4 k-points with 0.15 eV of Gaussian smearing. A charged sheet over the film draws in 3×10¹² electrons per cm², and the values come from a straight line through the potential's change in the film. The ions relax in its field, at 0 K, with the film free along its normal and in shear but clamped in its plane. Constant forces cancel those that the first relaxation left.", "program": "Our DFT code (PAW, 500 eV)", "known_error": "The permittivity was a median of 4% from measurements at room temperature, on 39 crystals, but four of the five measured above 30 came out 18 to 110% too high. The inverse capacitance failed its check, and in trials on about 40 stacks a thicker film, a tighter relaxation or an electrode's finer k-mesh moved it by up to 0.8 m²/F, but for one that then fell into another structure.", "errors_from_the_lines_bend_and_any_leak_alone": {"permittivity": 0.2, "inverse_capacitance_m2_per_F": 0.04}, "static_permittivity": 24.4, "inverse_interface_capacitance_m2_per_F": 1.8, "added_oxide_thickness_A": 0.6}, "with_frozen_ions": {"method": "r²SCAN+rVV10, on 5×4 k-points with 0.15 eV of Gaussian smearing. A charged sheet over the film draws in 3×10¹² electrons per cm², and the values come from a straight line through the potential's change in the film. The ions are frozen.", "program": "Our DFT code (PAW, 500 eV)", "known_error": "The permittivity was 5% too high on average, against 36 measured crystals. This inverse capacitance wasn't compared with measurements. A k-mesh twice as fine moved it by up to 0.3 m²/F on ten electrodes. VASP repeated it within 0.5 on five of the six stacks that had a value in both codes.", "errors_from_the_lines_bend_and_any_leak_alone": {"permittivity": 0.004, "inverse_capacitance_m2_per_F": 0.02}, "electronic_permittivity": 5.11, "inverse_interface_capacitance_m2_per_F": 1.7, "added_oxide_thickness_A": 0.6}, "bulk_crystal": {"method": "The dielectric response of the film's bulk crystal in r²SCAN+rVV10, along the film's normal, at 0 K and in a fixed cell", "program": "our DFT code", "known_error": "Against measurements, the electronic value was 5% too high on average (41 crystals). The static one was a median of 5% off (43), but up to 60% too high where a mode is soft, and over three times too high in rutile.", "pressure_at_this_lattice_GPa": -0.3, "static_permittivity": 24.4, "electronic_permittivity": 5.11}, "structure": {"about": "As relaxed above. The first 72 atoms are the film's.", "cell_in_the_plane_A": [[5.085, 0.0], [0.0, 7.31]], "symbols": "O O O Zr Zr O O Zr Zr O O O O O O Zr Zr O O Zr Zr O O O O O O Zr Zr O O Zr Zr O O O O O O Zr Zr O O Zr Zr O O O O O O Zr Zr O O Zr Zr O O O O O O Zr Zr O O Zr Zr O O O Au Au Au Au Au Au Au Au Au Au Au Au Au Au Au Au Au Au Au Au Au", "positions_A": "1.25 7.16 36.93; 3.48 4.24 36.90; 3.88 7.04 36.73; 0.06 1.43 36.49; 5.05 5.37 36.46; 0.90 3.35 36.39; 3.34 1.84 35.58; 2.58 7.17 35.16; 2.60 3.68 35.14; 1.31 5.48 34.83; 0.79 1.04 34.72; 3.87 5.40 34.71; 1.31 3.34 33.33; 3.29 0.45 33.29; 3.85 3.23 33.19; 0.06 5.04 33.02; 5.10 1.56 32.87; 0.75 6.88 32.43; 3.29 5.37 31.96; 2.58 3.40 31.48; 2.58 7.17 31.36; 1.30 1.72 31.18; 0.75 4.47 31.10; 3.84 1.59 31.07; 1.30 6.85 29.66; 3.28 3.96 29.64; 3.84 6.72 29.53; 0.04 1.26 29.39; 0.03 5.04 29.27; 0.73 3.07 28.76; 3.28 1.56 28.32; 2.58 6.90 27.81; 2.58 3.37 27.69; 1.30 5.22 27.56; 0.74 0.67 27.46; 3.84 5.09 27.43; 1.30 3.05 26.01; 3.28 0.16 25.98; 3.84 2.92 25.88; 0.04 4.77 25.75; 0.03 1.23 25.63; 0.73 6.57 25.12; 3.28 5.07 24.67; 2.57 3.10 24.16; 2.58 6.88 24.04; 1.30 1.42 23.91; 0.74 4.18 23.81; 3.84 1.28 23.78; 1.30 6.56 22.36; 3.28 3.66 22.34; 3.84 6.41 22.24; 0.03 0.96 22.09; 0.04 4.74 21.97; 0.74 2.77 21.48; 3.29 1.26 21.01; 2.57 6.59 20.54; 2.58 3.08 20.41; 1.29 4.93 20.27; 0.77 0.39 20.14; 3.84 4.78 20.11; 1.30 2.80 18.73; 3.35 7.08 18.70; 3.81 2.63 18.62; 5.08 4.47 18.36; 5.10 0.97 18.32; 0.76 6.26 17.80; 3.31 4.76 17.18; 2.50 2.79 16.95; 2.53 6.70 16.86; 1.33 1.10 16.78; 0.75 3.77 16.52; 3.79 1.06 16.52; 4.15 1.05 6.00; 1.61 1.05 7.18; 4.15 1.06 8.77; 1.60 1.08 10.13; 4.14 1.06 11.57; 1.58 1.07 13.07; 4.15 1.02 14.29; 0.76 3.49 6.00; 3.30 3.49 7.18; 0.76 3.50 8.77; 3.31 3.48 10.14; 0.76 3.49 11.60; 3.30 3.47 13.10; 0.74 3.54 14.34; 2.46 5.93 6.00; 5.00 5.93 7.18; 2.46 5.93 8.77; 5.00 5.93 10.11; 2.45 5.92 11.47; 4.98 5.94 13.00; 2.44 5.92 14.20"}, "run_times": ["structure search with the learned potential PET-MAD and D3 (93 atoms): 227 s on 16 vCPUs (AMD EPYC).", "r²SCAN+rVV10 relaxation of the stack in our DFT code (93 atoms): 316 s on 16 vCPUs (AMD EPYC).", "r²SCAN+rVV10 gating of the stack with frozen ions in our DFT code (93 atoms): 530 s on 16 vCPUs (AMD EPYC).", "r²SCAN+rVV10 gating of the stack with relaxed ions in our DFT code (93 atoms): 1,660 s on 32 vCPUs (AMD EPYC).", "r²SCAN+rVV10 dielectric response of the bulk crystal in our DFT code (12 atoms): 41 s on 16 vCPUs (AMD EPYC)."]}